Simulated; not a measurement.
{"formula": "CuTe2Se2", "space_group": "C2/c", "property": "plasma frequency and Fermi velocity", "method": {"name": "r²SCAN+rVV10", "program": "The DFT code and BoltzTraP2 26.3.1", "known_error": "In our tests on 28 metals, its plasma frequencies missed the measured ones by 13% in the median and were mostly too high, most of all in the magnets Fe and FeSn, at 1.7 and 2.6 times the measured."}, "notes": ["BoltzTraP2 interpolated the bands from 1675 irreducible k-points. The sums over the Fermi surface are at 300 K, without spin–orbit coupling. The plasma frequency is Drude's, unscreened. All electrons are taken to have one mean free path λ, which isn't calculated. Correlations that make electrons heavier are left out."], "structure": {"cell": {"a": 11.485, "b": 5.239, "c": 8.624, "beta": 89.12}, "sites": [["Cu", "4e", 0, 0.1484, 0.25], ["Te", "8f", 0.1156, 0.453, 0.0715], ["Se", "8f", 0.1441, 0.1481, 0.8272]], "relaxed_in": "r²SCAN+rVV10", "starting_structure": "a calculated one from the Alexandria database"}, "values": {"plasma_frequency_eV": 3.29, "rms_fermi_velocity_1e5_m_per_s": 5.36, "resistivity_times_mean_free_path_1e-16_ohm_m2": 26.9, "lowest_plasma_frequency_eV": 2.0, "highest_plasma_frequency_eV": 4.76, "resistivity_times_mean_free_path_along_best_axis_1e-16_ohm_m2": 15.2, "resistivity_times_mean_free_path_along_worst_axis_1e-16_ohm_m2": 51.1}, "ground_state": {"method": "r²SCAN+rVV10", "program": "dft", "energy_above_hull_meV_per_atom": 78, "magnetic_order": "none"}, "notes_on_the_results": {"notes": ["The plasma frequency is 4.76 eV at 10° from [101], 2.41 at 26° from [10−1] and 2.00 along b, with a root mean square of 3.29. On their own k-mesh, these sums have 0.37 states per eV and atom at the Fermi level.", "The resistivity times λ is 15.2 × 10⁻¹⁶ Ω m² at 4° from [101], 38.0 at 20° from [10−1] and 51.1 along b, with a harmonic mean of 26.9."]}, "run_times": {"this_property": ["r²SCAN+rVV10 single point with band energies, 8 runs (10 atoms, 200 k-points): from 14 s (bands at 85 k-points) to 43 s (bands at 837 k-points) on 16 vCPUs (AMD EPYC), summing to 3.8 min.", "BoltzTraP2, band interpolation and Boltzmann transport, 4 runs (10 atoms, 4 bands): from 4 s (85 irreducible k-points) to 12 s (1,675 irreducible k-points) on 4 vCPUs (Intel Xeon), summing to 25 s.", "Together these used 62 vCPU-minutes."]}}